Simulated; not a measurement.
{"formula": "FeCo15Ni4", "space_group": "P4/mmm", "property": "Bader charges", "method": {"name": "r²SCAN, with Bader's analysis of the density", "program": "our DFT code", "known_error": "In our tests on over 100 crystals, our DFT code's and VASP's mean charges of an element differed by 0.01 e in the median, and by about 0.3 e at most, in perchlorates, where our DFT code's match a calculation with all the electrons."}, "notes": ["Sites are numbered by element in the order of the structure's list, and are given only where an element's atoms differ by 0.05 e or more.", "A Bader charge is not an oxidation state: in a salt it's usually smaller, and in an alloy it also counts how the atoms share the space.", "Our own script averages the atoms' charges, and gives any maximum of the density on a bond between two like atoms of a non-metal or metalloid to those atoms.", "Electrons between the atoms, as in an electride, count as an atom's unless the density has a maximum there.", "The remaining notes are on the crystal's structure and ground state.", "r²SCAN puts the magnetic metals Cr, Fe and Co too low in energy beside many of their compounds, so one that has been made can seem unstable, most of all where that element is among its competing phases.", "r²SCAN can give a metal moments that are too large, or that the real one lacks, and can choose the wrong order."], "structure": {"cell": {"a": 3.501, "c": 17.591}, "sites": [["Fe", "1a", 0, 0, 0], ["Co", "1c", 0.5, 0.5, 0], ["Co", "2e", 0, 0.5, 0.5], ["Co", "2h", 0.5, 0.5, 0.2019], ["Co", "2h", 0.5, 0.5, 0.4003], ["Co", "4i", 0, 0.5, 0.1033], ["Co", "4i", 0, 0.5, 0.3013], ["Ni", "2g", 0, 0, 0.201], ["Ni", "2g", 0, 0, 0.4009]], "relaxed_in": "r²SCAN", "starting_structure": "a calculated one from the Alexandria database"}, "values": {"mean_charges_e": {"Fe": 0.27, "Co": 0.04, "Ni": -0.23}, "charges_of_unlike_sites_e": {"Co1": -0.07, "Co2": 0.08, "Co3": 0.07, "Co4": 0.08, "Co5": -0.01, "Co6": 0.08}, "mean_basin_volumes_Å3": {"Fe": 10.6, "Co": 10.7, "Ni": 11.0}}, "ground_state": {"method": "r²SCAN", "program": "our DFT code", "energy_above_hull_meV_per_atom": 37, "magnetic_order": "ferromagnetic"}, "run_times": {"this_property": ["Our DFT code, r²SCAN single point with Bader charges (20 atoms, 968 k-points, spin-polarised): 3.7 min on 16 vCPUs (Intel Xeon)."]}}